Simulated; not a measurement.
{"material": "amorphous Al₀.₉La₀.₁O₁.₅ on 4H-SiC", "family": "amorphous insulators on GaN and silicon carbide", "design": {"channel": "4H-SiC", "host": "Al", "guest": "La", "share": 0.1, "nitrogen": 0}, "what": "one periodic stack of amorphous Al₀.₉La₀.₁O₁.₅ and 4H-SiC(0001), with two interfaces", "formula": "Al40La4C120H24O78Si120", "method": "Quenched from the melt with the learned potential PET-MAD, and partly relaxed in r²SCAN with the channel's inner planes held. The barriers use this stack's line-up, HSE06 edges for the channel, and dielectric-dependent PBE0 edges for the vibrating glass. The channel is two mirrored halves, whose backs are capped with hydrogen and face each other across a gap.", "check_against_measurements": {"summary": "Barriers for holes were compared with 18 photoemission values from three groups, mostly of simple oxides on GaN. A change of insulator within one group's values was 0.63 eV off, against 1.03 eV for predicting no change, but among the metal oxides alone it was hardly better than predicting no change. Barriers for electrons failed the same check (1.6 eV off, no better than no change), and oxynitrides, the interface's own dipole and the other properties are unchecked.", "properties": {"barrier for holes": {"bar": "missed, with an error in a change of 0.63 eV, where 0.5 was allowed and predicting no change gives 1.03", "least_change_taken_as_resolved": "0.65 eV"}}, "failed": {"barrier for electrons": "an error in a change of 1.63 eV, against a bar of 0.50 and 1.60 for predicting no change"}}, "known_limit": "Against 12 measured cases on GaN and SiC, ten of this method's conduction edges were within about 0.8 eV, as often high as low. MgO's was about 3 eV too low, and that of an oxide of Al and Ti 1.5 eV too high. So a change in the barrier for electrons between insulators was no better than predicting none.", "caveats": ["By our own rule, a cell is partly crystallised if its cations' strongest Bragg peak is over half a perfect crystal's. Glassy ones have 0.15 to 0.4 of it, and some lie between.", "The hybrid's gaps of these glasses can miss those of real films by about 2 eV either way. Silica's is 9.9 eV against a measured 8.9 (Afanas'ev and Stesmans, 2000), and MgO's barriers on GaN are 2.3 eV for holes and 0.1 for electrons, against a measured 1.2 and 2.8 (Supardan and colleagues, 2019)."], "against_photoemission": "This very pair wasn't compared. In the check's Al₂O₃ on 4H-SiC, the insulator's conduction edge over the channel's valence edge is 0.82 eV below one group's measured value, and the barrier for holes is 0.71 eV above one group's measured value. This design may miss by another amount.", "quench_ps": 13.8, "partly_crystallised": false, "strongest_bragg_peak_of_the_cations": 0.171, "barriers_ev": {"electrons": 1.09, "holes": 2.836}, "r2scan_gap_at_one_k_point_ev": 3.063, "largest_force_left_ev_angstrom": 0.129, "structure_from_learned_potential": {"lattice_angstrom": [[9.228, 5.328, 0.0], [-9.228, 5.328, 0.0], [0.0, 0.0, 44.333]], "sites_fractional": [["Si", 0.002, 0.4987, 0.6193], ["Si", 0.1648, 0.8367, 0.6169], ["Si", 0.9966, 0.001, 0.6179], ["Si", 0.1645, 0.332, 0.617], ["Si", 0.3308, 0.6672, 0.6174], ["Si", 0.333, 0.17, 0.6173], ["Si", 0.498, 0.5009, 0.6178], ["Si", 0.6574, 0.8365, 0.6214], ["Si", 0.4965, 0.0031, 0.6165], ["Si", 0.6718, 0.3326, 0.6214], ["Si", 0.8348, 0.6699, 0.6199], ["Si", 0.8337, 0.1677, 0.6183], ["C", 0.1652, 0.6685, 0.6044], ["C", 0.331, 0.0028, 0.6031], ["C", 0.1655, 0.1668, 0.6035], ["C", 0.3324, 0.501, 0.6033], ["C", 0.4963, 0.8349, 0.604], ["C", 0.5041, 0.3361, 0.6054], ["C", 0.666, 0.6709, 0.6066], ["C", 0.8275, 0.9978, 0.6051], ["C", 0.6661, 0.1677, 0.6041], ["C", 0.8344, 0.5018, 0.6061], ["C", 0.9975, 0.8335, 0.6037], ["C", 0.9996, 0.3337, 0.6034], ["Si", 0.1662, 0.6668, 0.5615], ["Si", 0.3328, 0.0006, 0.5608], ["Si", 0.1663, 0.1666, 0.5611], ["Si", 0.3331, 0.5001, 0.561], ["Si", 0.5, 0.8336, 0.5613], ["Si", 0.5013, 0.334, 0.5619], ["Si", 0.6669, 0.6681, 0.5623], ["Si", 0.8315, 0.999, 0.562], ["Si", 0.6668, 0.1674, 0.5616], ["Si", 0.8334, 0.5001, 0.5624], ["Si", 0.9992, 0.8329, 0.5613], ["Si", 0.9997, 0.3334, 0.5613], ["C", 0.1667, 0.5, 0.5473], ["C", 0.3333, 0.8333, 0.5473], ["C", 0.1667, 1.0, 0.5473], ["C", 0.3333, 0.3333, 0.5473], ["C", 0.5, 0.6667, 0.5473], ["C", 0.5, 0.1667, 0.5473], ["C", 0.6667, 0.5, 0.5473], ["C", 0.8333, 0.8333, 0.5473], ["C", 0.6667, 1.0, 0.5473], ["C", 0.8333, 0.3333, 0.5473], ["C", 0.0, 0.6667, 0.5473], ["C", 0.0, 0.1667, 0.5473], ["Si", 0.1667, 0.5, 0.5046], ["Si", 0.3333, 0.8333, 0.5046], ["Si", 0.1667, 1.0, 0.5046], ["Si", 0.3333, 0.3333, 0.5046], ["Si", 0.5, 0.6667, 0.5046], ["Si", 0.5, 0.1667, 0.5046], ["Si", 0.6667, 0.5, 0.5046], ["Si", 0.8333, 0.8333, 0.5046], ["Si", 0.6667, 1.0, 0.5046], ["Si", 0.8333, 0.3333, 0.5046], ["Si", 0.0, 0.6667, 0.5046], ["Si", 0.0, 0.1667, 0.5046], ["C", 0.1667, 0.6667, 0.4903], ["C", 0.3333, 0.0, 0.4903], ["C", 0.1667, 0.1667, 0.4903], ["C", 0.3333, 0.5, 0.4903], ["C", 0.5, 0.8333, 0.4903], ["C", 0.5, 0.3333, 0.4903], ["C", 0.6667, 0.6667, 0.4903], ["C", 0.8333, 0.0, 0.4903], ["C", 0.6667, 0.1667, 0.4903], ["C", 0.8333, 0.5, 0.4903], ["C", 0.0, 0.8333, 0.4903], ["C", 0.0, 0.3333, 0.4903], ["Si", 0.1667, 0.6667, 0.4477], ["Si", 0.3333, 0.0, 0.4477], ["Si", 0.1667, 0.1667, 0.4477], ["Si", 0.3333, 0.5, 0.4477], ["Si", 0.5, 0.8333, 0.4477], ["Si", 0.5, 0.3333, 0.4477], ["Si", 0.6667, 0.6667, 0.4477], ["Si", 0.8333, 0.0, 0.4477], ["Si", 0.6667, 0.1667, 0.4477], ["Si", 0.8333, 0.5, 0.4477], ["Si", 0.0, 0.8333, 0.4477], ["Si", 0.0, 0.3333, 0.4477], ["C", 1.0, 0.5, 0.4337], ["C", 0.1667, 0.8333, 0.4337], ["C", 0.0, 0.0, 0.4337], ["C", 0.1667, 0.3333, 0.4337], ["C", 0.3333, 0.6667, 0.4337], ["C", 0.3333, 0.1667, 0.4337], ["C", 0.5, 0.5, 0.4337], ["C", 0.6667, 0.8333, 0.4337], ["C", 0.5, 1.0, 0.4337], ["C", 0.6667, 0.3333, 0.4337], ["C", 0.8333, 0.6667, 0.4337], ["C", 0.8333, 0.1667, 0.4337], ["Si", 1.0, 0.5, 0.391], ["Si", 0.1667, 0.8333, 0.391], ["Si", 0.0, 0.0, 0.391], ["Si", 0.1667, 0.3333, 0.391], ["Si", 0.3333, 0.6667, 0.391], ["Si", 0.3333, 0.1667, 0.391], ["Si", 0.5, 0.5, 0.391], ["Si", 0.6667, 0.8333, 0.391], ["Si", 0.5, 1.0, 0.391], ["Si", 0.6667, 0.3333, 0.391], ["Si", 0.8333, 0.6667, 0.391], ["Si", 0.8333, 0.1667, 0.391], ["C", 0.1667, 0.6667, 0.3767], ["C", 0.3333, 0.0, 0.3767], ["C", 0.1667, 0.1667, 0.3767], ["C", 0.3333, 0.5, 0.3767], ["C", 0.5, 0.8333, 0.3767], ["C", 0.5, 0.3333, 0.3767], ["C", 0.6667, 0.6667, 0.3767], ["C", 0.8333, 0.0, 0.3767], ["C", 0.6667, 0.1667, 0.3767], ["C", 0.8333, 0.5, 0.3767], ["C", 0.0, 0.8333, 0.3767], ["C", 0.0, 0.3333, 0.3767], ["H", 0.1667, 0.6667, 0.3526], ["H", 0.3333, 0.0, 0.3526], ["H", 0.1667, 0.1667, 0.3526], ["H", 0.3333, 0.5, 0.3526], ["H", 0.5, 0.8333, 0.3526], ["H", 0.5, 0.3333, 0.3526], ["H", 0.6667, 0.6667, 0.3526], ["H", 0.8333, 0.0, 0.3526], ["H", 0.6667, 0.1667, 0.3526], ["H", 0.8333, 0.5, 0.3526], ["H", 0.0, 0.8333, 0.3526], ["H", 0.0, 0.3333, 0.3526], ["Si", 0.0043, 0.5053, 0.0018], ["Si", 0.1694, 0.8399, 0.0006], ["Si", 0.0072, 0.0122, 0.9964], ["Si", 0.1702, 0.3393, 0.9998], ["Si", 0.3345, 0.6704, 0.0004], ["Si", 0.337, 0.1721, 0.9999], ["Si", 0.4998, 0.499, 0.9993], ["Si", 0.6624, 0.8311, 0.9982], ["Si", 0.503, 0.0095, 0.9994], ["Si", 0.6699, 0.3356, 0.0018], ["Si", 0.8342, 0.669, 0.9999], ["Si", 0.8352, 0.171, 0.9999], ["C", 0.1698, 0.6711, 0.0147], ["C", 0.335, 0.0049, 0.0145], ["C", 0.1693, 0.1717, 0.0135], ["C", 0.3363, 0.5051, 0.0139], ["C", 0.5007, 0.838, 0.0129], ["C", 0.5029, 0.3364, 0.0147], ["C", 0.6669, 0.6677, 0.0133], ["C", 0.834, 0.0002, 0.0116], ["C", 0.6699, 0.1701, 0.0151], ["C", 0.8369, 0.5045, 0.0148], ["C", 0.0003, 0.8403, 0.0123], ["C", 0.0027, 0.3375, 0.0142], ["Si", 0.1676, 0.6674, 0.0572], ["Si", 0.3339, 0.0011, 0.0568], ["Si", 0.1667, 0.1668, 0.0564], ["Si", 0.3338, 0.5008, 0.0567], ["Si", 0.5002, 0.8342, 0.0564], ["Si", 0.5002, 0.3337, 0.057], ["Si", 0.6667, 0.6669, 0.0564], ["Si", 0.8336, 0.9995, 0.0557], ["Si", 0.6671, 0.167, 0.0571], ["Si", 0.8338, 0.5008, 0.0573], ["Si", 0.9999, 0.8354, 0.0561], ["Si", 0.0004, 0.334, 0.0569], ["C", 0.1667, 0.5, 0.0709], ["C", 0.3333, 0.8333, 0.0709], ["C", 0.1667, 1.0, 0.0709], ["C", 0.3333, 0.3333, 0.0709], ["C", 0.5, 0.6667, 0.0709], ["C", 0.5, 0.1667, 0.0709], ["C", 0.6667, 0.5, 0.0709], ["C", 0.8333, 0.8333, 0.0709], ["C", 0.6667, 1.0, 0.0709], ["C", 0.8333, 0.3333, 0.0709], ["C", 0.0, 0.6667, 0.0709], ["C", 0.0, 0.1667, 0.0709], ["Si", 0.1667, 0.5, 0.1136], ["Si", 0.3333, 0.8333, 0.1136], ["Si", 0.1667, 1.0, 0.1136], ["Si", 0.3333, 0.3333, 0.1136], ["Si", 0.5, 0.6667, 0.1136], ["Si", 0.5, 0.1667, 0.1136], ["Si", 0.6667, 0.5, 0.1136], ["Si", 0.8333, 0.8333, 0.1136], ["Si", 0.6667, 1.0, 0.1136], ["Si", 0.8333, 0.3333, 0.1136], ["Si", 0.0, 0.6667, 0.1136], ["Si", 0.0, 0.1667, 0.1136], ["C", 0.1667, 0.6667, 0.1278], ["C", 0.3333, 0.0, 0.1278], ["C", 0.1667, 0.1667, 0.1278], ["C", 0.3333, 0.5, 0.1278], ["C", 0.5, 0.8333, 0.1278], ["C", 0.5, 0.3333, 0.1278], ["C", 0.6667, 0.6667, 0.1278], ["C", 0.8333, 0.0, 0.1278], ["C", 0.6667, 0.1667, 0.1278], ["C", 0.8333, 0.5, 0.1278], ["C", 0.0, 0.8333, 0.1278], ["C", 0.0, 0.3333, 0.1278], ["Si", 0.1667, 0.6667, 0.1704], ["Si", 0.3333, 0.0, 0.1704], ["Si", 0.1667, 0.1667, 0.1704], ["Si", 0.3333, 0.5, 0.1704], ["Si", 0.5, 0.8333, 0.1704], ["Si", 0.5, 0.3333, 0.1704], ["Si", 0.6667, 0.6667, 0.1704], ["Si", 0.8333, 0.0, 0.1704], ["Si", 0.6667, 0.1667, 0.1704], ["Si", 0.8333, 0.5, 0.1704], ["Si", 0.0, 0.8333, 0.1704], ["Si", 0.0, 0.3333, 0.1704], ["C", 1.0, 0.5, 0.1845], ["C", 0.1667, 0.8333, 0.1845], ["C", 0.0, 0.0, 0.1845], ["C", 0.1667, 0.3333, 0.1845], ["C", 0.3333, 0.6667, 0.1845], ["C", 0.3333, 0.1667, 0.1845], ["C", 0.5, 0.5, 0.1845], ["C", 0.6667, 0.8333, 0.1845], ["C", 0.5, 1.0, 0.1845], ["C", 0.6667, 0.3333, 0.1845], ["C", 0.8333, 0.6667, 0.1845], ["C", 0.8333, 0.1667, 0.1845], ["Si", 1.0, 0.5, 0.2272], ["Si", 0.1667, 0.8333, 0.2272], ["Si", 0.0, 0.0, 0.2272], ["Si", 0.1667, 0.3333, 0.2272], ["Si", 0.3333, 0.6667, 0.2272], ["Si", 0.3333, 0.1667, 0.2272], ["Si", 0.5, 0.5, 0.2272], ["Si", 0.6667, 0.8333, 0.2272], ["Si", 0.5, 1.0, 0.2272], ["Si", 0.6667, 0.3333, 0.2272], ["Si", 0.8333, 0.6667, 0.2272], ["Si", 0.8333, 0.1667, 0.2272], ["C", 0.1667, 0.6667, 0.2414], ["C", 0.3333, 0.0, 0.2414], ["C", 0.1667, 0.1667, 0.2414], ["C", 0.3333, 0.5, 0.2414], ["C", 0.5, 0.8333, 0.2414], ["C", 0.5, 0.3333, 0.2414], ["C", 0.6667, 0.6667, 0.2414], ["C", 0.8333, 0.0, 0.2414], ["C", 0.6667, 0.1667, 0.2414], ["C", 0.8333, 0.5, 0.2414], ["C", 0.0, 0.8333, 0.2414], ["C", 0.0, 0.3333, 0.2414], ["H", 0.1667, 0.6667, 0.2655], ["H", 0.3333, 0.0, 0.2655], ["H", 0.1667, 0.1667, 0.2655], ["H", 0.3333, 0.5, 0.2655], ["H", 0.5, 0.8333, 0.2655], ["H", 0.5, 0.3333, 0.2655], ["H", 0.6667, 0.6667, 0.2655], ["H", 0.8333, 0.0, 0.2655], ["H", 0.6667, 0.1667, 0.2655], ["H", 0.8333, 0.5, 0.2655], ["H", 0.0, 0.8333, 0.2655], ["H", 0.0, 0.3333, 0.2655], ["O", 0.5368, 0.3114, 0.9152], ["O", 0.7921, 0.2337, 0.8107], ["O", 0.153, 0.962, 0.8118], ["Al", 0.3089, 0.0022, 0.8329], ["Al", 0.8443, 0.9323, 0.8501], ["Al", 0.435, 0.8539, 0.7889], ["O", 0.7538, 0.9349, 0.7259], ["O", 0.9515, 0.3868, 0.8647], ["Al", 0.1678, 0.6855, 0.9465], ["O", 0.019, 0.4913, 0.6557], ["O", 0.4937, 0.4498, 0.861], ["O", 0.6629, 0.3263, 0.8617], ["Al", 0.9534, 0.5231, 0.7239], ["Al", 0.7855, 0.2577, 0.6806], ["O", 0.4561, 0.8127, 0.9077], ["O", 0.3243, 0.6712, 0.9613], ["O", 0.4758, 0.0019, 0.6537], ["Al", 0.328, 0.3502, 0.6754], ["La", 0.8416, 0.8278, 0.9234], ["O", 0.3494, 0.183, 0.9632], ["O", 0.2778, 0.7433, 0.7643], ["O", 0.7485, 0.9764, 0.9115], ["O", 0.4517, 0.7344, 0.8118], ["O", 0.7204, 0.2113, 0.9092], ["Al", 0.4751, 0.6418, 0.6802], ["O", 0.9218, 0.346, 0.7112], ["O", 0.8824, 0.5137, 0.9109], ["Al", 0.6043, 0.7702, 0.7365], ["Al", 0.1295, 0.5644, 0.7739], ["Al", 0.1981, 0.3769, 0.8115], ["O", 0.4842, 0.499, 0.6554], ["O", 0.995, 0.995, 0.6541], ["O", 0.3064, 0.49, 0.6958], ["Al", 0.1326, 0.2135, 0.9361], ["O", 0.1753, 0.3436, 0.9634], ["O", 0.8448, 0.1809, 0.964], ["Al", 0.0284, 0.879, 0.6751], ["Al", 0.2234, 0.1471, 0.7238], ["Al", 0.3251, 0.2974, 0.8691], ["O", 0.6596, 0.8192, 0.864], ["O", 0.6808, 0.342, 0.9646], ["O", 0.8622, 0.1518, 0.7623], ["Al", 0.5133, 0.1743, 0.8826], ["Al", 0.4787, 0.1574, 0.9421], ["Al", 0.3397, 0.8779, 0.893], ["O", 0.3647, 0.1608, 0.8568], ["O", 0.139, 0.6266, 0.7078], ["O", 0.3366, 0.1739, 0.6548], ["O", 0.9773, 0.5763, 0.7626], ["O", 0.1889, 0.328, 0.8525], ["O", 0.6096, 0.6415, 0.7061], ["O", 0.6128, 0.8274, 0.6588], ["O", 0.9639, 0.9119, 0.8742], ["Al", 0.614, 0.1907, 0.7966], ["Al", 0.6031, 0.6326, 0.8732], ["O", 0.8616, 0.5415, 0.828], ["O", 0.2479, 0.8552, 0.8575], ["Al", 0.927, 0.9667, 0.7278], ["O", 0.8364, 0.1706, 0.6544], ["O", 0.5629, 0.9044, 0.7599], ["O", 0.0957, 0.4766, 0.8107], ["O", 0.1796, 0.0025, 0.6995], ["Al", 0.8017, 0.365, 0.8876], ["Al", 0.4603, 0.4179, 0.9266], ["O", 0.0804, 0.1969, 0.7987], ["Al", 0.0168, 0.2619, 0.8707], ["Al", 0.0049, 0.275, 0.7379], ["Al", 0.1378, 0.0734, 0.7853], ["Al", 0.3214, 0.0115, 0.6752], ["O", 0.6919, 0.326, 0.6579], ["O", 0.6182, 0.6614, 0.7664], ["O", 0.1373, 0.4289, 0.7546], ["O", 0.789, 0.5171, 0.7151], ["O", 0.0237, 0.0388, 0.9581], ["O", 0.1755, 0.7282, 0.9091], ["Al", 0.4815, 0.7137, 0.9367], ["Al", 0.6881, 0.0748, 0.7426], ["O", 0.283, 0.2954, 0.9094], ["La", 0.5311, 0.3741, 0.7513], ["O", 0.8302, 0.6501, 0.9624], ["O", 0.1674, 0.8578, 0.6545], ["O", 0.511, 0.0347, 0.9635], ["O", 0.5135, 0.5996, 0.9112], ["Al", 0.304, 0.7685, 0.7237], ["O", 0.451, 0.017, 0.8064], ["O", 0.3725, 0.4485, 0.7982], ["O", 0.3787, 0.2908, 0.7081], ["O", 0.6373, 0.8051, 0.9611], ["O", 0.4664, 0.7659, 0.7094], ["O", 0.1751, 0.3355, 0.6539], ["O", 0.5889, 0.3404, 0.8028], ["O", 0.49, 0.4932, 0.9629], ["Al", 0.8223, 0.1484, 0.9265], ["O", 0.852, 0.6889, 0.6575], ["O", 0.7633, 0.6479, 0.8865], ["O", 0.8931, 0.1173, 0.8486], ["O", 0.5271, 0.0186, 0.8688], ["O", 0.3776, 0.9322, 0.7038], ["Al", 0.7692, 0.6457, 0.6948], ["O", 0.1679, 0.8297, 0.9643], ["Al", 0.541, 0.9361, 0.6845], ["Al", 0.6083, 0.9287, 0.885], ["Al", 0.8323, 0.4932, 0.9481], ["La", 0.8699, 0.7323, 0.7891], ["O", 0.3276, 0.659, 0.6549], ["Al", 0.8834, 0.1178, 0.8033], ["La", 0.0033, 0.7082, 0.871], ["O", 0.6634, 0.6236, 0.8245], ["O", 0.0034, 0.2208, 0.9101], ["O", 0.0015, 0.9441, 0.7611], ["O", 0.9119, 0.8167, 0.707], ["O", 0.0592, 0.1558, 0.7212], ["O", 0.6229, 0.1933, 0.7572], ["Al", 0.9147, 0.4085, 0.8258], ["Al", 0.6449, 0.4487, 0.8361], ["O", 0.6663, 0.1006, 0.7027], ["Al", 0.1726, 0.5198, 0.6773], ["Al", 0.5204, 0.6243, 0.8021], ["O", 0.3869, 0.0445, 0.9108], ["O", 0.2867, 0.1686, 0.761], ["O", 0.0077, 0.5262, 0.9636], ["O", 0.8358, 0.9285, 0.8098]]}, "structure_after_r2scan": {"lattice_angstrom": [[9.228, 5.328, 0.0], [-9.228, 5.328, 0.0], [0.0, 0.0, 44.333]], "sites_fractional": [["Si", 0.0015, 0.496, 0.6192], ["Si", 0.1639, 0.8334, 0.6165], ["Si", 0.9959, 0.9982, 0.618], ["Si", 0.1636, 0.3297, 0.6169], ["Si", 0.3304, 0.6644, 0.6173], ["Si", 0.332, 0.1668, 0.6174], ["Si", 0.4971, 0.4974, 0.6175], ["Si", 0.6568, 0.8331, 0.6211], ["Si", 0.4956, 1.0, 0.6164], ["Si", 0.6709, 0.3292, 0.6214], ["Si", 0.834, 0.6665, 0.6195], ["Si", 0.8328, 0.1646, 0.6183], ["C", 0.1649, 0.666, 0.6043], ["C", 0.3304, 0.0002, 0.6031], ["C", 0.1646, 0.1644, 0.6036], ["C", 0.3318, 0.4986, 0.6032], ["C", 0.4958, 0.8324, 0.6039], ["C", 0.5031, 0.3329, 0.6053], ["C", 0.6652, 0.6678, 0.6065], ["C", 0.8274, 0.9954, 0.605], ["C", 0.6652, 0.1646, 0.604], ["C", 0.8336, 0.4989, 0.6061], ["C", 0.9967, 0.831, 0.6036], ["C", 0.9986, 0.3309, 0.6034], ["Si", 0.1661, 0.6663, 0.5614], ["Si", 0.3327, 0.0003, 0.5608], ["Si", 0.1661, 0.1662, 0.5612], ["Si", 0.333, 0.4997, 0.5611], ["Si", 0.4998, 0.8333, 0.5614], ["Si", 0.5012, 0.3333, 0.562], ["Si", 0.6668, 0.6676, 0.5623], ["Si", 0.8315, 0.9986, 0.562], ["Si", 0.6666, 0.1668, 0.5616], ["Si", 0.8333, 0.4996, 0.5624], ["Si", 0.9991, 0.8325, 0.5613], ["Si", 0.9996, 0.3328, 0.5613], ["C", 0.1667, 0.5, 0.5473], ["C", 0.3333, 0.8333, 0.5473], ["C", 0.1667, 1.0, 0.5473], ["C", 0.3333, 0.3333, 0.5473], ["C", 0.5, 0.6667, 0.5473], ["C", 0.5, 0.1667, 0.5473], ["C", 0.6667, 0.5, 0.5473], ["C", 0.8333, 0.8333, 0.5473], ["C", 0.6667, 1.0, 0.5473], ["C", 0.8333, 0.3333, 0.5473], ["C", 0.0, 0.6667, 0.5473], ["C", 0.0, 0.1667, 0.5473], ["Si", 0.1667, 0.5, 0.5046], ["Si", 0.3333, 0.8333, 0.5046], ["Si", 0.1667, 1.0, 0.5046], ["Si", 0.3333, 0.3333, 0.5046], ["Si", 0.5, 0.6667, 0.5046], ["Si", 0.5, 0.1667, 0.5046], ["Si", 0.6667, 0.5, 0.5046], ["Si", 0.8333, 0.8333, 0.5046], ["Si", 0.6667, 1.0, 0.5046], ["Si", 0.8333, 0.3333, 0.5046], ["Si", 0.0, 0.6667, 0.5046], ["Si", 0.0, 0.1667, 0.5046], ["C", 0.1667, 0.6667, 0.4903], ["C", 0.3333, 0.0, 0.4903], ["C", 0.1667, 0.1667, 0.4903], ["C", 0.3333, 0.5, 0.4903], ["C", 0.5, 0.8333, 0.4903], ["C", 0.5, 0.3333, 0.4903], ["C", 0.6667, 0.6667, 0.4903], ["C", 0.8333, 0.0, 0.4903], ["C", 0.6667, 0.1667, 0.4903], ["C", 0.8333, 0.5, 0.4903], ["C", 0.0, 0.8333, 0.4903], ["C", 0.0, 0.3333, 0.4903], ["Si", 0.1667, 0.6667, 0.4477], ["Si", 0.3333, 0.0, 0.4477], ["Si", 0.1667, 0.1667, 0.4477], ["Si", 0.3333, 0.5, 0.4477], ["Si", 0.5, 0.8333, 0.4477], ["Si", 0.5, 0.3333, 0.4477], ["Si", 0.6667, 0.6667, 0.4477], ["Si", 0.8333, 0.0, 0.4477], ["Si", 0.6667, 0.1667, 0.4477], ["Si", 0.8333, 0.5, 0.4477], ["Si", 0.0, 0.8333, 0.4477], ["Si", 0.0, 0.3333, 0.4477], ["C", 1.0, 0.5, 0.4337], ["C", 0.1667, 0.8333, 0.4337], ["C", 0.0, 0.0, 0.4337], ["C", 0.1667, 0.3333, 0.4337], ["C", 0.3333, 0.6667, 0.4337], ["C", 0.3333, 0.1667, 0.4337], ["C", 0.5, 0.5, 0.4337], ["C", 0.6667, 0.8333, 0.4337], ["C", 0.5, 1.0, 0.4337], ["C", 0.6667, 0.3333, 0.4337], ["C", 0.8333, 0.6667, 0.4337], ["C", 0.8333, 0.1667, 0.4337], ["Si", 1.0, 0.5, 0.391], ["Si", 0.1667, 0.8333, 0.391], ["Si", 0.0, 0.0, 0.391], ["Si", 0.1667, 0.3333, 0.391], ["Si", 0.3333, 0.6667, 0.391], ["Si", 0.3333, 0.1667, 0.391], ["Si", 0.5, 0.5, 0.391], ["Si", 0.6667, 0.8333, 0.391], ["Si", 0.5, 1.0, 0.391], ["Si", 0.6667, 0.3333, 0.391], ["Si", 0.8333, 0.6667, 0.391], ["Si", 0.8333, 0.1667, 0.391], ["C", 0.1667, 0.6667, 0.3767], ["C", 0.3333, 0.0, 0.3767], ["C", 0.1667, 0.1667, 0.3767], ["C", 0.3333, 0.5, 0.3767], ["C", 0.5, 0.8333, 0.3767], ["C", 0.5, 0.3333, 0.3767], ["C", 0.6667, 0.6667, 0.3767], ["C", 0.8333, 0.0, 0.3767], ["C", 0.6667, 0.1667, 0.3767], ["C", 0.8333, 0.5, 0.3767], ["C", 0.0, 0.8333, 0.3767], ["C", 0.0, 0.3333, 0.3767], ["H", 0.1667, 0.6667, 0.3526], ["H", 0.3333, 0.0, 0.3526], ["H", 0.1667, 0.1667, 0.3526], ["H", 0.3333, 0.5, 0.3526], ["H", 0.5, 0.8333, 0.3526], ["H", 0.5, 0.3333, 0.3526], ["H", 0.6667, 0.6667, 0.3526], ["H", 0.8333, 0.0, 0.3526], ["H", 0.6667, 0.1667, 0.3526], ["H", 0.8333, 0.5, 0.3526], ["H", 0.0, 0.8333, 0.3526], ["H", 0.0, 0.3333, 0.3526], ["Si", 0.0035, 0.5025, 0.0021], ["Si", 0.1694, 0.8369, 0.0004], ["Si", 0.0061, 0.0087, 0.9969], ["Si", 0.169, 0.3363, 0.9997], ["Si", 0.3343, 0.6672, 0.0007], ["Si", 0.3355, 0.1689, 0.0001], ["Si", 0.499, 0.4963, 0.9995], ["Si", 0.6616, 0.828, 0.9981], ["Si", 0.5023, 0.0063, 0.9996], ["Si", 0.67, 0.3341, 0.0017], ["Si", 0.8341, 0.6662, 0.9998], ["Si", 0.8339, 0.168, 0.9997], ["C", 0.1696, 0.6686, 0.0148], ["C", 0.3342, 0.0022, 0.0146], ["C", 0.1685, 0.1693, 0.0137], ["C", 0.3354, 0.502, 0.014], ["C", 0.5004, 0.8356, 0.013], ["C", 0.5021, 0.3337, 0.0146], ["C", 0.6667, 0.6652, 0.0132], ["C", 0.833, 0.9977, 0.0117], ["C", 0.6694, 0.1679, 0.015], ["C", 0.8367, 0.5026, 0.015], ["C", 0.0005, 0.8375, 0.0122], ["C", 0.0017, 0.3347, 0.0141], ["Si", 0.1676, 0.667, 0.0572], ["Si", 0.3335, 0.0005, 0.0567], ["Si", 0.1666, 0.1666, 0.0564], ["Si", 0.3336, 0.5003, 0.0567], ["Si", 0.5002, 0.8339, 0.0563], ["Si", 0.5002, 0.3332, 0.0568], ["Si", 0.6667, 0.6664, 0.0563], ["Si", 0.8332, 0.9988, 0.0556], ["Si", 0.667, 0.1667, 0.057], ["Si", 0.8337, 0.5003, 0.0573], ["Si", 0.9998, 0.8349, 0.056], ["Si", 0.0002, 0.3335, 0.0567], ["C", 0.1667, 0.5, 0.0709], ["C", 0.3333, 0.8333, 0.0709], ["C", 0.1667, 1.0, 0.0709], ["C", 0.3333, 0.3333, 0.0709], ["C", 0.5, 0.6667, 0.0709], ["C", 0.5, 0.1667, 0.0709], ["C", 0.6667, 0.5, 0.0709], ["C", 0.8333, 0.8333, 0.0709], ["C", 0.6667, 1.0, 0.0709], ["C", 0.8333, 0.3333, 0.0709], ["C", 0.0, 0.6667, 0.0709], ["C", 0.0, 0.1667, 0.0709], ["Si", 0.1667, 0.5, 0.1136], ["Si", 0.3333, 0.8333, 0.1136], ["Si", 0.1667, 1.0, 0.1136], ["Si", 0.3333, 0.3333, 0.1136], ["Si", 0.5, 0.6667, 0.1136], ["Si", 0.5, 0.1667, 0.1136], ["Si", 0.6667, 0.5, 0.1136], ["Si", 0.8333, 0.8333, 0.1136], ["Si", 0.6667, 1.0, 0.1136], ["Si", 0.8333, 0.3333, 0.1136], ["Si", 0.0, 0.6667, 0.1136], ["Si", 0.0, 0.1667, 0.1136], ["C", 0.1667, 0.6667, 0.1278], ["C", 0.3333, 0.0, 0.1278], ["C", 0.1667, 0.1667, 0.1278], ["C", 0.3333, 0.5, 0.1278], ["C", 0.5, 0.8333, 0.1278], ["C", 0.5, 0.3333, 0.1278], ["C", 0.6667, 0.6667, 0.1278], ["C", 0.8333, 0.0, 0.1278], ["C", 0.6667, 0.1667, 0.1278], ["C", 0.8333, 0.5, 0.1278], ["C", 0.0, 0.8333, 0.1278], ["C", 0.0, 0.3333, 0.1278], ["Si", 0.1667, 0.6667, 0.1704], ["Si", 0.3333, 0.0, 0.1704], ["Si", 0.1667, 0.1667, 0.1704], ["Si", 0.3333, 0.5, 0.1704], ["Si", 0.5, 0.8333, 0.1704], ["Si", 0.5, 0.3333, 0.1704], ["Si", 0.6667, 0.6667, 0.1704], ["Si", 0.8333, 0.0, 0.1704], ["Si", 0.6667, 0.1667, 0.1704], ["Si", 0.8333, 0.5, 0.1704], ["Si", 0.0, 0.8333, 0.1704], ["Si", 0.0, 0.3333, 0.1704], ["C", 1.0, 0.5, 0.1845], ["C", 0.1667, 0.8333, 0.1845], ["C", 0.0, 0.0, 0.1845], ["C", 0.1667, 0.3333, 0.1845], ["C", 0.3333, 0.6667, 0.1845], ["C", 0.3333, 0.1667, 0.1845], ["C", 0.5, 0.5, 0.1845], ["C", 0.6667, 0.8333, 0.1845], ["C", 0.5, 1.0, 0.1845], ["C", 0.6667, 0.3333, 0.1845], ["C", 0.8333, 0.6667, 0.1845], ["C", 0.8333, 0.1667, 0.1845], ["Si", 1.0, 0.5, 0.2272], ["Si", 0.1667, 0.8333, 0.2272], ["Si", 0.0, 0.0, 0.2272], ["Si", 0.1667, 0.3333, 0.2272], ["Si", 0.3333, 0.6667, 0.2272], ["Si", 0.3333, 0.1667, 0.2272], ["Si", 0.5, 0.5, 0.2272], ["Si", 0.6667, 0.8333, 0.2272], ["Si", 0.5, 1.0, 0.2272], ["Si", 0.6667, 0.3333, 0.2272], ["Si", 0.8333, 0.6667, 0.2272], ["Si", 0.8333, 0.1667, 0.2272], ["C", 0.1667, 0.6667, 0.2414], ["C", 0.3333, 0.0, 0.2414], ["C", 0.1667, 0.1667, 0.2414], ["C", 0.3333, 0.5, 0.2414], ["C", 0.5, 0.8333, 0.2414], ["C", 0.5, 0.3333, 0.2414], ["C", 0.6667, 0.6667, 0.2414], ["C", 0.8333, 0.0, 0.2414], ["C", 0.6667, 0.1667, 0.2414], ["C", 0.8333, 0.5, 0.2414], ["C", 0.0, 0.8333, 0.2414], ["C", 0.0, 0.3333, 0.2414], ["H", 0.1667, 0.6667, 0.2655], ["H", 0.3333, 0.0, 0.2655], ["H", 0.1667, 0.1667, 0.2655], ["H", 0.3333, 0.5, 0.2655], ["H", 0.5, 0.8333, 0.2655], ["H", 0.5, 0.3333, 0.2655], ["H", 0.6667, 0.6667, 0.2655], ["H", 0.8333, 0.0, 0.2655], ["H", 0.6667, 0.1667, 0.2655], ["H", 0.8333, 0.5, 0.2655], ["H", 0.0, 0.8333, 0.2655], ["H", 0.0, 0.3333, 0.2655], ["O", 0.5281, 0.2938, 0.9156], ["O", 0.7901, 0.2167, 0.8108], ["O", 0.1525, 0.947, 0.8116], ["Al", 0.307, 0.9872, 0.8331], ["Al", 0.8418, 0.9152, 0.8496], ["Al", 0.4332, 0.8373, 0.7891], ["O", 0.7506, 0.9228, 0.7256], ["O", 0.9488, 0.3688, 0.8644], ["Al", 0.1689, 0.6796, 0.9469], ["O", 0.0202, 0.4874, 0.6555], ["O", 0.4927, 0.4358, 0.861], ["O", 0.6611, 0.3133, 0.8622], ["Al", 0.9524, 0.5117, 0.7236], ["Al", 0.7797, 0.2472, 0.6807], ["O", 0.4545, 0.7967, 0.9077], ["O", 0.3237, 0.6646, 0.9617], ["O", 0.4733, 0.9959, 0.6537], ["Al", 0.3273, 0.3431, 0.6753], ["La", 0.8463, 0.825, 0.9233], ["O", 0.3428, 0.1747, 0.9632], ["O", 0.2765, 0.7285, 0.7641], ["O", 0.7453, 0.9647, 0.9114], ["O", 0.4488, 0.716, 0.8116], ["O", 0.7133, 0.1961, 0.9085], ["Al", 0.4754, 0.6354, 0.6798], ["O", 0.9167, 0.3331, 0.7113], ["O", 0.8835, 0.4994, 0.9109], ["Al", 0.602, 0.7574, 0.7364], ["Al", 0.129, 0.5482, 0.7737], ["Al", 0.198, 0.3601, 0.8116], ["O", 0.4827, 0.4924, 0.6551], ["O", 0.9941, 0.9899, 0.6542], ["O", 0.3077, 0.4834, 0.6957], ["Al", 0.1294, 0.2064, 0.9366], ["O", 0.1724, 0.3383, 0.9633], ["O", 0.842, 0.174, 0.9637], ["Al", 0.025, 0.8709, 0.6746], ["Al", 0.2189, 0.1364, 0.7236], ["Al", 0.3244, 0.2822, 0.8696], ["O", 0.6581, 0.8015, 0.8642], ["O", 0.6843, 0.3431, 0.9649], ["O", 0.8596, 0.1382, 0.762], ["Al", 0.5141, 0.1585, 0.8832], ["Al", 0.4622, 0.1378, 0.9418], ["Al", 0.3385, 0.8614, 0.8924], ["O", 0.3644, 0.1458, 0.857], ["O", 0.1377, 0.6131, 0.7079], ["O", 0.3345, 0.1689, 0.6549], ["O", 0.9759, 0.5601, 0.7626], ["O", 0.1865, 0.3092, 0.8525], ["O", 0.6101, 0.6342, 0.7055], ["O", 0.6108, 0.8209, 0.6585], ["O", 0.9628, 0.8954, 0.8733], ["Al", 0.6118, 0.1732, 0.797], ["Al", 0.6008, 0.6157, 0.8747], ["O", 0.8618, 0.5265, 0.8284], ["O", 0.2453, 0.8382, 0.8573], ["Al", 0.923, 0.9541, 0.7278], ["O", 0.834, 0.1648, 0.6544], ["O", 0.5624, 0.89, 0.7604], ["O", 0.0947, 0.4589, 0.8105], ["O", 0.1768, 0.9933, 0.6992], ["Al", 0.8013, 0.3513, 0.8875], ["Al", 0.4551, 0.4028, 0.9276], ["O", 0.0775, 0.181, 0.7986], ["Al", 0.0141, 0.2443, 0.8707], ["Al", 0.0009, 0.2624, 0.7377], ["Al", 0.1333, 0.0566, 0.7854], ["Al", 0.3183, 0.0028, 0.675], ["O", 0.6898, 0.3198, 0.658], ["O", 0.6158, 0.646, 0.7659], ["O", 0.1368, 0.4137, 0.7542], ["O", 0.7907, 0.5096, 0.7149], ["O", 0.0225, 0.0322, 0.9585], ["O", 0.1746, 0.7154, 0.9092], ["Al", 0.4793, 0.6986, 0.9373], ["Al", 0.6851, 0.0598, 0.7424], ["O", 0.2785, 0.2818, 0.9098], ["La", 0.5223, 0.3534, 0.7524], ["O", 0.8333, 0.6484, 0.9621], ["O", 0.1655, 0.8528, 0.654], ["O", 0.5075, 0.0284, 0.9636], ["O", 0.5053, 0.5819, 0.9113], ["Al", 0.3013, 0.7562, 0.7236], ["O", 0.4493, 0.0002, 0.8068], ["O", 0.3722, 0.4304, 0.798], ["O", 0.3741, 0.2816, 0.7084], ["O", 0.6359, 0.7978, 0.9611], ["O", 0.4654, 0.7572, 0.7093], ["O", 0.1743, 0.3331, 0.654], ["O", 0.5865, 0.3224, 0.8032], ["O", 0.4868, 0.4882, 0.963], ["Al", 0.8162, 0.1363, 0.9266], ["O", 0.8517, 0.6835, 0.6572], ["O", 0.7609, 0.634, 0.8888], ["O", 0.8902, 0.0998, 0.8486], ["O", 0.5238, 0.0008, 0.8688], ["O", 0.3719, 0.9193, 0.7034], ["Al", 0.7687, 0.6362, 0.6944], ["O", 0.1709, 0.8259, 0.9641], ["Al", 0.536, 0.9257, 0.6842], ["Al", 0.6058, 0.9115, 0.8847], ["Al", 0.8342, 0.4901, 0.948], ["La", 0.868, 0.7148, 0.7884], ["O", 0.3277, 0.6532, 0.6548], ["Al", 0.8804, 0.1011, 0.803], ["La", 0.0018, 0.6935, 0.8712], ["O", 0.6634, 0.6067, 0.8238], ["O", 0.9987, 0.2065, 0.9102], ["O", 0.9969, 0.9289, 0.7611], ["O", 0.9108, 0.8071, 0.7067], ["O", 0.0545, 0.1428, 0.7211], ["O", 0.6181, 0.1759, 0.7575], ["Al", 0.914, 0.3927, 0.8256], ["Al", 0.6422, 0.4327, 0.8361], ["O", 0.6621, 0.0888, 0.7027], ["Al", 0.1728, 0.5098, 0.6765], ["Al", 0.5193, 0.6075, 0.802], ["O", 0.3802, 0.0262, 0.9104], ["O", 0.2808, 0.1512, 0.7606], ["O", 0.0083, 0.5236, 0.964], ["O", 0.8332, 0.9119, 0.8094]]}, "definitions": "The barrier for holes is the channel's valence edge less the insulator's, and that for electrons is the insulator's conduction edge less the channel's. By our own rule, the glass's valence edge passes over one filled level for every 20 anions, which in oxides usually puts it 0.2 to 0.7 eV under the highest, and with nitrogen can put it further. Its conduction edge passes over up to as many empty levels that are spread over fewer than ten atoms.", "run_times": ["r²SCAN and HSE06 on the channel's crystal (8 atoms): 8 s on 16 vCPUs (Intel Xeon).", "melt, quench and vibrations of the glass with PET-MAD, 6 runs (120 atoms): 2,777 to 2,895 s each on 4 vCPUs (AMD EPYC).", "r²SCAN relaxation of the glass in the DFT code, 6 runs (120 atoms): 106 to 367 s each on 16 vCPUs (AMD EPYC, Intel Xeon).", "levels of the glass in the DFT code, once with HSE06 and twice with dielectric-dependent PBE0, 6 runs (120 atoms): 172 to 497 s each on 16 vCPUs (AMD EPYC, Intel Xeon).", "melt and quench of the insulator on the channel with PET-MAD, 10 runs (290 atoms): 788 to 1,749 s each on 16 vCPUs (AMD EPYC, Intel Xeon).", "r²SCAN relaxation of the stack in the DFT code, 10 runs (386 atoms): 160 to 285 s each on 16 vCPUs (AMD EPYC, Intel Xeon)."]}